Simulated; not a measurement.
{"formula": "Mg2CuIn2", "space_group": "Ibam", "property": "Bader charges", "method": {"name": "r²SCAN, with Bader's analysis of the density", "program": "our DFT code", "known_error": "In our tests on over 100 crystals, our DFT code's and VASP's mean charges of an element differed by 0.01 e in the median, and by about 0.3 e at most, in perchlorates, where our DFT code's match a calculation with all the electrons."}, "notes": ["A Bader charge is not an oxidation state: in a salt it's usually smaller, and in an alloy it also counts how the atoms share the space.", "Our own script averages the atoms' charges, and gives any maximum of the density on a bond between two like atoms of a non-metal or metalloid to those atoms.", "Electrons between the atoms, as in an electride, count as an atom's unless the density has a maximum there."], "structure": {"cell": {"a": 6.258, "b": 12.204, "c": 5.514}, "sites": [["Mg", "8j", 0.1685, 0.4115, 0], ["Cu", "4a", 0, 0, 0.25], ["In", "8j", 0.1766, 0.169, 0]], "relaxed_in": "r²SCAN", "starting_structure": "a calculated one from the Alexandria database"}, "values": {"mean_charges_e": {"Mg": 1.26, "Cu": -1.15, "In": -0.68}, "mean_basin_volumes_Å3": {"Mg": 9.9, "Cu": 21.4, "In": 32.0}}, "ground_state": {"method": "r²SCAN", "program": "our DFT code", "energy_above_hull_meV_per_atom": 83, "magnetic_order": "none"}, "run_times": {"this_property": ["Our DFT code, r²SCAN single point with Bader charges (10 atoms, 432 k-points): 36 s on 4 vCPUs (AMD EPYC)."]}}